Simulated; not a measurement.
{"formula": "YTaN2", "space_group": "Pnma", "property": "plasma frequency and Fermi velocity", "method": {"name": "r²SCAN", "program": "The DFT code and BoltzTraP2 26.3.1", "known_error": "In our tests on 28 metals, its plasma frequencies missed the measured ones by 13% in the median and were mostly too high, most of all in the magnets Fe and FeSn, at 1.7 and 2.6 times the measured."}, "notes": ["BoltzTraP2 interpolated the bands from 3204 irreducible k-points. The sums over the Fermi surface are at 300 K, without spin–orbit coupling. The plasma frequency is Drude's, unscreened. All electrons are taken to have one mean free path λ, which isn't calculated. Correlations that make electrons heavier are left out."], "caution": "The crystal's structure or ground state is in some doubt; see the notes after the results.", "values": {"plasma_frequency_eV": 1.64, "rms_fermi_velocity_1e5_m_per_s": 3.76, "resistivity_times_mean_free_path_1e-16_ohm_m2": 74.5, "lowest_plasma_frequency_eV": 1.32, "highest_plasma_frequency_eV": 1.93, "resistivity_times_mean_free_path_along_best_axis_1e-16_ohm_m2": 60.1, "resistivity_times_mean_free_path_along_worst_axis_1e-16_ohm_m2": 100}, "structure": {"cell": {"a": 5.65, "b": 3.228, "c": 11.004}, "sites": [["Y", "4c", 0.0891, 0.25, 0.1361], ["Ta", "4c", 0.4196, 0.25, 0.8854], ["N", "4c", 0.1625, 0.25, 0.758], ["N", "4c", 0.2407, 0.25, 0.4971]], "relaxed_in": "r²SCAN", "starting_structure": "a calculated one from the Alexandria database"}, "ground_state": {"method": "r²SCAN", "program": "dft", "energy_above_hull_meV_per_atom": 26, "magnetic_order": "none"}, "notes_on_the_results": {"notes": ["The plasma frequency is 1.93 eV along c, 1.62 along b and 1.32 along a, with a root mean square of 1.64. On their own k-mesh, these sums have 0.092 states per eV and atom at the Fermi level.", "The resistivity times λ is 60.1 × 10⁻¹⁶ Ω m² along c, 73.4 along b and 100 along a, with a harmonic mean of 74.5.", "The remaining notes are on the crystal's structure and ground state.", "The ground state's bands, in r²SCAN, touch or overlap only slightly, and that functional can close a real gap."]}, "run_times": {"this_property": ["r²SCAN single point with band energies, 10 runs (16 atoms, 216 k-points): from 10 s (bands at 78 k-points) to 51 s (bands at 1,602 k-points) on 16 vCPUs (AMD EPYC), summing to 4.1 min.", "BoltzTraP2, band interpolation and Boltzmann transport, 4 runs (16 atoms, 4 bands): from 2 s (78 irreducible k-points) to 6 s (1,215 irreducible k-points) on 4 vCPUs (AMD EPYC), summing to 12 s.", "BoltzTraP2, band interpolation and Boltzmann transport (16 atoms, 4 bands, 3,204 irreducible k-points): 27 s on 32 vCPUs (AMD EPYC).", "Together these used 81 vCPU-minutes."]}}